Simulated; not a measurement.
{"material": "amorphous Zr₄₄Ge₃₇Hf₁₉ oxide", "family": "optical oxide films and glasses", "design": {"base": "Zr", "second": "Hf", "second_percent": 19, "third": "Ge", "third_percent": 37, "fourth": null, "fourth_percent": 0}, "nominal_atomic_percent": {"Ge": 12.33, "Hf": 6.33, "O": 66.67, "Zr": 14.67}, "method": "One cell of this glass, which learned potentials quenched from the melt and DFT then relaxed. One cell's values scatter about the glass's. Springs kept the hot anions from pairing. So fast a quench leaves more disorder than a real glass has, and the composition may really crystallise or unmix. VASP then calculated the cells in r²SCAN+rVV10 at one k-point, without spin. A cell counts as relaxed if no force is over 0.15 eV/Å. A learned potential proposes how the ions follow a strain or a field, and directions in which it slides are pinned. That can leave one cell's modulus a fifth too high. The moduli are Voigt's averages, an upper bound. Neighbours are counted within 1.32 times the cation's usual distance to its three nearest anions, and their means are over the cations. The mean bond length averages each kind of bond's median. The formation energy is from the elements' crystals and molecules, whose runs had their own cutoff and k-meshes, with no correction. The electrons' responses are plain r²SCAN's. The spectrum is of independent electrons on a finer mesh, with the empty bands raised by HSE06's shift. Tauc's line is fitted where α is 30,000 to 200,000 per cm, and no gap is given where it ends well below the cells' lowest transitions. The index is at 633 nm, from ε∞ in a finite field, with that spectrum's dispersion.", "check_against_measurements": {"summary": "Against measurements on dense films and bulk glasses of oxides and oxynitrides, this method's mean error, and its root-mean-square error in a change, were: density 1% low and 5% (45 cases); Young's modulus 18% low and 21% (29 cases); index 1% high and 3% (34 cases); dielectric constant κ 3% low and 37% (76 cases); Tauc gap 13% low and 23% (31 cases, and 1 with no value). Over amorphous materials of all sorts, they were 1% high and 2% for 50 bond lengths, and 1% high and 13% for 53 coordination numbers. No formation energy or thermal conductivity was compared.", "properties": {"density": {"bar": "met", "least_change_taken_as_resolved": "12%"}, "Young's modulus": {"bar": "missed, with an error in a change of 21% (23% among films), against a bar of 11% and 64% for predicting no change", "least_change_taken_as_resolved": "26%"}, "refractive index": {"bar": "missed, with an error in a change of 4.1% among films, against a bar of 3.5% and 19% for predicting no change", "least_change_taken_as_resolved": "7%"}, "dielectric constant κ": {"bar": "missed, with an error in a change of 37% (45% among films), against a bar of 15% and 90% for predicting no change", "least_change_taken_as_resolved": "57%"}, "Tauc gap": {"bar": "missed, with an error in a change of 23%, against a bar of 9% and 39% for predicting no change", "least_change_taken_as_resolved": "26%"}, "mean bond length": {"bar": "missed, with an error in a change of 2.7% among films, against a bar of 2% and 22% for predicting no change", "least_change_taken_as_resolved": "4%"}, "mean coordination number": {"bar": "missed, with an error in a change of 13% (15% among films), against a bar of 10% and 69% for predicting no change", "least_change_taken_as_resolved": "17%"}}}, "known_limit": "In the comparison with measurements, five of nine films with much La or Zr had a calculated κ of 1.6 to 1.8 times the measured one, though two of LaLuO₃ had a third too little. So a rise in κ that comes from adding either may not be real.", "atoms_in_the_cell": {"Ge": 12, "Hf": 6, "O": 66, "Zr": 15}, "density_g_per_cm3": 5.657, "youngs_modulus_gpa": 102.669, "mean_coordination": 5.545, "mean_bond_length_angstrom": 2.026, "formation_energy_ev_per_atom": -2.953, "static_dielectric_constant": 16.647, "refractive_index": 2.006, "tauc_gap_ev": 5.164, "bulk_modulus_gpa": 107.336, "shear_modulus_gpa": 38.293, "electronic_dielectric_constant": 3.906, "hse06_gap_between_levels_at_gamma_ev": 4.963, "failures": [], "structure_from_the_learned_potential": {"cubic_cell_side_angstrom": 10.882, "positions_angstrom": {"Ge": [[7.797, 5.66, 2.447], [4.49, 3.024, 0.869], [8.306, 8.06, 8.665], [3.836, 8.096, 7.293], [5.896, 9.78, 9.325], [1.72, 4.345, 7.771], [6.408, 3.92, 9.728], [9.445, 10.833, 4.048], [8.097, 5.772, 5.534], [1.662, 7.9, 0.878], [9.239, 5.081, 9.441], [4.126, 2.57, 6.485]], "Hf": [[3.413, 5.759, 2.706], [8.605, 1.626, 9.033], [7.789, 2.235, 1.983], [3.603, 8.772, 3.869], [0.298, 7.047, 7.181], [4.866, 5.587, 6.127]], "O": [[8.85, 7.04, 2.581], [3.201, 4.197, 6.719], [4.994, 9.423, 7.739], [2.169, 8.403, 7.468], [9.303, 6.535, 8.303], [10.456, 0.951, 9.556], [10.745, 5.368, 3.367], [6.922, 2.51, 3.976], [7.267, 9.061, 1.268], [6.519, 0.754, 2.175], [4.229, 7.286, 10.561], [0.303, 3.098, 0.888], [8.541, 4.15, 2.019], [1.684, 6.027, 8.451], [4.286, 5.127, 4.3], [6.248, 3.077, 0.489], [0.535, 2.702, 4.649], [8.651, 1.739, 0.217], [1.731, 0.303, 10.608], [9.509, 6.777, 5.54], [9.607, 3.545, 8.726], [9.266, 8.744, 9.964], [0.142, 7.546, 1.673], [4.143, 2.081, 2.324], [3.804, 1.635, 7.882], [2.174, 7.186, 3.462], [6.632, 6.145, 1.263], [8.653, 4.09, 5.828], [6.759, 6.062, 6.597], [1.616, 1.018, 2.202], [1.472, 0.008, 8.027], [7.533, 5.231, 9.812], [6.973, 2.745, 8.6], [5.512, 9.675, 4.725], [4.258, 6.52, 7.942], [1.145, 2.607, 7.468], [0.356, 4.932, 6.69], [7.131, 5.601, 4.07], [4.819, 4.38, 9.345], [7.892, 0.122, 4.886], [1.424, 8.328, 10.114], [6.704, 8.173, 9.552], [9.725, 9.281, 3.31], [5.816, 1.059, 6.099], [2.606, 10.014, 5.049], [10.514, 10.054, 0.725], [4.88, 10.014, 10.708], [4.194, 7.585, 5.62], [2.189, 3.763, 9.414], [3.708, 1.868, 10.688], [7.846, 8.685, 7.117], [10.565, 8.904, 7.736], [10.64, 0.177, 5.279], [7.127, 10.868, 8.678], [4.657, 7.475, 2.584], [3.68, 1.981, 4.886], [8.91, 1.695, 6.937], [4.073, 4.698, 0.951], [2.076, 6.146, 0.811], [0.715, 8.007, 5.476], [5.577, 3.606, 6.364], [10.132, 5.629, 10.791], [9.451, 1.158, 2.71], [2.607, 9.112, 1.67], [2.097, 4.17, 2.666], [4.148, 10.474, 2.841]], "Zr": [[7.262, 2.495, 5.926], [10.433, 3.028, 6.289], [0.319, 4.949, 1.496], [0.288, 9.824, 9.494], [6.654, 10.052, 6.272], [1.105, 9.942, 6.286], [3.3, 0.178, 1.105], [2.135, 2.412, 3.537], [5.713, 7.851, 0.909], [3.391, 5.707, 9.861], [5.468, 0.798, 3.809], [2.209, 1.666, 9.072], [10.741, 7.264, 3.776], [10.748, 1.182, 0.839], [9.152, 8.669, 1.285]]}}, "structure_relaxed_by_dft": {"cubic_cell_side_angstrom": 10.863, "positions_angstrom": {"Ge": [[7.773, 5.645, 2.44], [4.489, 3.02, 0.866], [8.291, 8.038, 8.628], [3.818, 8.082, 7.28], [5.888, 9.766, 9.31], [1.726, 4.33, 7.761], [6.403, 3.915, 9.702], [9.416, 10.827, 4.036], [8.082, 5.767, 5.541], [1.669, 7.876, 0.872], [9.237, 5.071, 9.42], [4.161, 2.536, 6.484]], "Hf": [[3.405, 5.747, 2.709], [8.6, 1.609, 9.015], [7.769, 2.235, 1.963], [3.601, 8.758, 3.86], [0.3, 7.035, 7.171], [4.855, 5.563, 6.131]], "O": [[8.837, 7.02, 2.558], [3.217, 4.173, 6.721], [4.982, 9.415, 7.724], [2.147, 8.38, 7.463], [9.292, 6.516, 8.272], [10.454, 0.953, 9.534], [10.713, 5.361, 3.387], [6.912, 2.527, 3.945], [7.241, 9.049, 1.257], [6.496, 0.75, 2.145], [4.186, 7.291, 10.561], [0.3, 3.098, 0.871], [8.551, 4.149, 2.001], [1.677, 6.015, 8.449], [4.264, 5.097, 4.304], [6.25, 3.08, 0.491], [0.529, 2.702, 4.63], [8.645, 1.747, 0.205], [1.722, 0.295, 10.596], [9.496, 6.777, 5.54], [9.618, 3.534, 8.706], [9.243, 8.717, 9.941], [0.145, 7.544, 1.677], [4.143, 2.102, 2.337], [3.816, 1.62, 7.894], [2.168, 7.181, 3.457], [6.595, 6.117, 1.255], [8.639, 4.081, 5.828], [6.746, 6.057, 6.612], [1.617, 1.024, 2.199], [1.476, 10.856, 8.02], [7.528, 5.229, 9.787], [6.978, 2.733, 8.581], [5.516, 9.651, 4.693], [4.246, 6.509, 7.939], [1.157, 2.586, 7.453], [0.37, 4.93, 6.669], [7.118, 5.597, 4.071], [4.809, 4.37, 9.323], [7.861, 0.175, 4.884], [1.421, 8.301, 10.086], [6.685, 8.145, 9.523], [9.664, 9.265, 3.303], [5.779, 1.071, 6.084], [2.626, 9.993, 5.072], [10.489, 10.033, 0.727], [4.87, 9.993, 10.697], [4.182, 7.567, 5.608], [2.185, 3.749, 9.415], [3.709, 1.852, 10.676], [7.818, 8.664, 7.079], [10.525, 8.888, 7.719], [10.624, 0.186, 5.258], [7.13, 10.846, 8.661], [4.657, 7.457, 2.598], [3.671, 1.977, 4.881], [8.913, 1.692, 6.927], [4.069, 4.696, 0.956], [2.062, 6.118, 0.811], [0.721, 8.007, 5.466], [5.596, 3.602, 6.354], [10.111, 5.658, 10.772], [9.43, 1.163, 2.695], [2.624, 9.089, 1.66], [2.072, 4.177, 2.659], [4.114, 10.48, 2.859]], "Zr": [[7.27, 2.477, 5.899], [10.427, 3.023, 6.286], [0.292, 4.935, 1.505], [0.289, 9.799, 9.479], [6.623, 10.033, 6.254], [1.1, 9.927, 6.272], [3.29, 0.174, 1.105], [2.14, 2.422, 3.534], [5.692, 7.839, 0.908], [3.373, 5.695, 9.845], [5.459, 0.814, 3.791], [2.208, 1.655, 9.063], [10.724, 7.26, 3.776], [10.735, 1.176, 0.841], [9.131, 8.637, 1.264]]}}, "run_times": ["melt and quench on the learned potential PET-MAD-S 1.6 (with VASP's single points, to correct its pressure), 6 runs (99 to 102 atoms): 3,666 to 9,493 s each on 4 vCPUs (AMD EPYC, Intel Xeon).", "r²SCAN+rVV10 relaxation in VASP, 6 runs (99 to 102 atoms): 424 to 1,247 s each on 16 vCPUs (AMD EPYC, Intel Xeon).", "r²SCAN response to a field in VASP, 4 runs (99 to 102 atoms): 1,141 to 6,872 s each on 16 vCPUs (AMD EPYC, Intel Xeon).", "r²SCAN+rVV10 force constants in VASP, 4 runs (99 to 102 atoms): 877 to 1,560 s each on 16 vCPUs (AMD EPYC, Intel Xeon).", "r²SCAN+rVV10 elastic constants in VASP, 6 runs (99 to 102 atoms): 1,392 to 6,627 s each on 16 vCPUs (AMD EPYC, Intel Xeon).", "HSE06 levels in VASP, 4 runs (99 to 102 atoms): 247 to 586 s each on 16 vCPUs (AMD EPYC, Intel Xeon).", "r²SCAN optical spectrum in VASP, 4 runs (99 to 102 atoms): 805 to 1,052 s each on 16 vCPUs (AMD EPYC)."]}